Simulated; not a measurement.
{"formula": "Pd6PtIn2", "space_group": "Fmmm", "property": "electric field gradients and quadrupole couplings", "method": {"name": "r²SCAN", "program": "our DFT code", "known_error": "These runs use's own PAW data, which differ from the ground state's."}, "notes": ["The gradients are for atoms at rest. Vzz is the tensor's principal value of largest size. A coupling is the size of eQVzz/h, for the isotope's tabulated quadrupole moment Q (Stone, IAEA, INDC(NDS)-0833, 2021). A site's number counts its element's sites in the structure's order.", "Spin–orbit coupling is left out, which can move the gradients at and beside Pt and In. In our tests it moved some heavy elements' by next to nothing, and Bi's in Bi₂Se₃ by over half.", "We haven't compared a gradient at Pt with measurement, so the known error doesn't cover it."], "caution": "Some of these results are doubtful; see the notes after them.", "structure": {"cell": {"a": 4.142, "b": 11.06, "c": 12.556}, "sites": [["Pd", "8h", 0, 0.3279, 0], ["Pd", "16m", 0, 0.1634, 0.1702], ["Pt", "4a", 0, 0, 0], ["In", "8i", 0, 0, 0.3454]], "relaxed_in": "r²SCAN", "starting_structure": "a calculated one from the Alexandria database"}, "values": {"sites": {"Pd1": {"Vzz_1e21_V_per_m2": -2.54, "asymmetry": 0.86, "isotope": "105Pd", "quadrupole_coupling_size_MHz": 40.6, "highest_NQR_line_MHz": 11.0}, "Pd2": {"Vzz_1e21_V_per_m2": -3.8, "asymmetry": 0.95, "isotope": "105Pd", "quadrupole_coupling_size_MHz": 60.7, "highest_NQR_line_MHz": 16.2}, "Pt": {"Vzz_1e21_V_per_m2": 6.98, "asymmetry": 0.87, "Vzz_axis": "along a"}, "In": {"Vzz_1e21_V_per_m2": -3.55, "asymmetry": 0.95, "isotope": "115In", "quadrupole_coupling_size_MHz": 66.2, "highest_NQR_line_MHz": 10.2}}}, "ground_state": {"method": "r²SCAN", "program": "our DFT code", "energy_above_hull_meV_per_atom": 65, "magnetic_order": "none"}, "notes_on_the_results": {"notes": ["By Löwdin's projections in our DFT code, Pt's d orbitals hold 9.12 electrons, and dxy + dx²−y² − (dxz + dyz)/2 − dz² is +0.04, with z along the axis of Vzz. These counts move charge from anions to cations, so they compare only between sites with like neighbours, and to about 0.03 electron. A positive imbalance makes Vzz more positive, but uneven p orbitals, which aren't counted, often outweigh it.", "The gradient at Pd1, Pd2 and Pt is what is left of large parts that cancel. In our repeats of gradients over 0.3 × 10²¹ V/m² that passed our other checks, our DFT code's and VASP's sizes differed by over a quarter at 3 of 36 sites of Pd.", "At Pd1, Pd2 and In, a coarser mesh of k-points may change the gradient by up to a quarter, or by 0.04 × 10²¹ V/m² where it is small.", "Where the asymmetry is near 1, Vzz's sign and axis say little."]}, "run_times": {"this_property": ["Our DFT code, r²SCAN single point with electric field gradients (9 atoms, 3,000 k-points): 32 s on 16 vCPUs (Intel Xeon).", "Our DFT code, r²SCAN single point with electric field gradients on a coarser k-mesh as a check (9 atoms, 1,296 k-points): 52 s on 4 vCPUs (Intel Xeon).", "Our DFT code, r²SCAN single point (9 atoms, 648 k-points): 47 s on 4 vCPUs (Intel Xeon).", "Together these used 15 vCPU-minutes."]}}